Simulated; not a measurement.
{"formula": "C14H14Cu2I2N4", "space_group": "C2/c", "property": "spin–orbit splittings at the band edges", "method": {"name": "r²SCAN with spin–orbit coupling", "program": "dft", "known_error": "In our tests on 11 semiconductors with no atom heavier than tellurium, r²SCAN's split-off energies were typically 5% under the measured ones (in Carrier and Wei, arXiv:cond-mat/0403409), while its gaps are usually too narrow, and its spin splittings have had only one test against measurement (Sakano et al., arXiv:1205.3005)."}, "notes": ["The bands, and so the gap, were made self-consistent with spin–orbit coupling, with no atom moved.", "The crystal has an inversion, which with time reversal keeps every level twofold, so no band's spins are split.", "Coordinates of k are in the reciprocal axes of the conventional cell.", "The remaining notes are on the crystal's structure and ground state.", "r²SCAN binds monovalent Cu in halides too weakly against divalent Cu and the metal, by 0.3 to 0.5 eV for each Cu atom in our tests against measurement. So it makes the real CuCl, CuBr and CuI unstable, and halides with less Cu too stable.", "r²SCAN+rVV10 puts Cu's and Ag's filled d levels too high, so such a compound's gap is typically 0.6 to 1.1 eV too narrow, and can close."], "structure": {"cell": {"a": 9.278, "b": 13.716, "c": 13.859, "beta": 105.63}, "sites": [["Cu", "4e", 0, 0.0122, 0.25], ["Cu", "4e", 0, 0.201, 0.25], ["C", "8f", 0.0027, 0.2371, 0.9945], ["C", "8f", 0.0049, 0.319, 0.4404], ["C", "8f", 0.0507, 0.3992, 0.303], ["C", "8f", 0.071, 0.0785, 0.5725], ["C", "8f", 0.077, 0.151, 0.5044], ["C", "8f", 0.0859, 0.2451, 0.9246], ["C", "8f", 0.0923, 0.1668, 0.8633], ["N", "8f", 0.0138, 0.0842, 0.8629], ["N", "8f", 0.0301, 0.3099, 0.3544], ["H", "8f", -0.0109, 0.3916, 0.4692], ["H", "8f", 0.0299, 0.4648, 0.3425], ["H", "8f", 0.1363, 0.0123, 0.577], ["H", "8f", 0.1451, 0.1417, 0.4526], ["H", "8f", 0.1465, 0.3112, 0.9179], ["H", "8f", 0.1672, 0.4008, 0.2996], ["H", "8f", 0.1596, 0.1707, 0.8104], ["I", "8f", 0.2501, 0.1095, 0.2687]], "relaxed_in": "r²SCAN+rVV10", "starting_structure": "a measured one from the Crystallography Open Database"}, "values": {"r²SCAN_gap_without_the_coupling_eV": 1.06, "r²SCAN_gap_with_the_coupling_eV": 1.05, "valence_top_at": "near k = (0.17, 1, −0.29)", "conduction_bottom_at": "near k = (0.33, 0, −0.5)", "valence_spin_splitting_meV": 0, "valence_spin_splitting_coefficient_α_eV_Å": 0, "conduction_spin_splitting_meV": 0, "conduction_spin_splitting_coefficient_α_eV_Å": 0}, "ground_state": {"method": "r²SCAN+rVV10", "program": "dft", "energy_above_hull_meV_per_atom": 231, "magnetic_order": "none"}, "notes_on_the_results": {"notes": ["Without the coupling, neither edge is a threefold level that lies clear of the other bands, so no split-off energy is given.", "The remaining notes are on the crystal's structure and ground state.", "Its volume ends 5% smaller than in the measured structure from which it began. The calculation leaves out thermal and zero-point expansion."]}, "run_times": {"this_property": ["r²SCAN single point, 2 runs (72 atoms): 17 s (12 k-points) and 56 s (45 k-points) on 16 vCPUs (Intel Xeon).", "r²SCAN single point with band energies, 2 runs (72 atoms, 12 k-points): 38 s (bands at 33 k-points) and 39 s (bands at 58 k-points) on 16 vCPUs (Intel Xeon).", "r²SCAN+SOC single point with band energies (72 atoms, 12 k-points, with a search for the band edges over many further k-points): 92 s on 16 vCPUs (Intel Xeon).", "Together these used 65 vCPU-minutes."]}}